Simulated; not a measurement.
{"formula": "Ba2Rh5Sb4", "space_group": "Fmmm", "property": "Bader charges", "method": {"name": "r²SCAN, with Bader's analysis of the density", "program": "our DFT code", "known_error": "In our tests on over 100 crystals, our DFT code's and VASP's mean charges of an element differed by 0.01 e in the median, and by about 0.3 e at most, in perchlorates, where our DFT code's match a calculation with all the electrons."}, "notes": ["Sites are numbered by element in the order of the structure's list, and are given only where an element's atoms differ by 0.05 e or more.", "A Bader charge is not an oxidation state: in a salt it's usually smaller, and in an alloy it also counts how the atoms share the space.", "Our own script averages the atoms' charges, and gives any maximum of the density on a bond between two like atoms of a non-metal or metalloid to those atoms.", "Electrons between the atoms, as in an electride, count as an atom's unless the density has a maximum there.", "The values leave out spin–orbit coupling."], "structure": {"cell": {"a": 6.01, "b": 11.033, "c": 15.411}, "sites": [["Ba", "8i", 0, 0, 0.3668], ["Rh", "4a", 0, 0, 0], ["Rh", "8e", 0.25, 0.25, 0], ["Rh", "8f", 0.25, 0.25, 0.25], ["Sb", "16m", 0, 0.1637, 0.1259]], "relaxed_in": "r²SCAN", "starting_structure": "a calculated one from the Alexandria database"}, "values": {"mean_charges_e": {"Ba": 1.31, "Rh": -0.62, "Sb": 0.12}, "charges_of_unlike_sites_e": {"Rh1": -0.58, "Rh2": -0.59, "Rh3": -0.67}, "mean_basin_volumes_Å3": {"Ba": 26.6, "Rh": 21.8, "Sb": 23.4}}, "ground_state": {"method": "r²SCAN", "program": "our DFT code", "energy_above_hull_meV_per_atom": 92, "magnetic_order": "none"}, "run_times": {"this_property": ["Our DFT code, r²SCAN single point with Bader charges (11 atoms, 8×8×8 k-mesh): 14 s on 16 vCPUs (AMD EPYC)."]}}